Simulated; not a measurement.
{"formula": "Zn2OS", "space_group": "I-42d", "property": "point defect", "of": {"defect": "N on O's site"}, "method": {"name": "HSE06 supercell at one k-point, with the atoms held where r²SCAN left them after a search in PBEsol, and corrected for its size", "program": "VASP 6.6.1, with our DFT code for the band gap and the permittivities, and pydefect 0.10.1 for the correction"}, "notes": ["Charges from +1 to −1 were calculated, in a supercell of 64 atoms whose images lie 9.9 Å apart. There, at one mean-value k-point, away from Γ, VASP relaxed eight defect structures with PBEsol, and then, with r²SCAN, the best at each charge that the defect held. A relaxation stops, often at its first step in the second functional, once it is predicted to gain under 4 meV more in the first or 8 meV in the second, and that gain is counted. One that runs out of steps may have up to 50 meV left. The size correction (after Kumagai and Oba) uses a static permittivity of 9.4 to 9.7 by axis.", "Each charge's spin was chosen at a k-point that splits degenerate levels, and in PBEsol unless another came close there, so a higher one may be the true one. Only the nearest neighbours are listed, so longer bonds may be left out.", "The remaining notes are on the crystal's structure and ground state.", "The gap of an oxide of Zn, Cd, In or tetravalent Sn in r²SCAN is often half the real one."], "caution": "Some of these results are doubtful; see the notes after them.", "values": {"host_band_gap_eV": 2.56, "stable_charges": [0, -1], "transition_levels": [{"charges": "0/-1", "above_valence_band_eV": 0.85, "below_conduction_band_eV": 1.71}]}, "structure": {"cell": {"a": 4.958, "c": 9.901}, "sites": [["Zn", "8d", 0.1943, 0.25, 0.125], ["O", "4a", 0, 0, 0], ["S", "4b", 0, 0, 0.5]], "relaxed_in": "r²SCAN", "starting_structure": "a calculated one from the Open Quantum Materials Database"}, "ground_state": {"method": "r²SCAN", "program": "our DFT code", "energy_above_hull_meV_per_atom": 65, "magnetic_order": "none"}, "notes_on_the_results": {"notes": ["VASP then ran HSE06 on four of the defect's structures and on the perfect cell, with the atoms held. Those are the states that were stable in r²SCAN or might become so, and the hybrid hasn't tested any other charge. The valence-band top is the perfect cell's highest level, moved by r²SCAN's step from its k-point to the true top, and the gap of 2.6 eV is HSE06's by our DFT code.", "A carrier is widely spread in the hybrid. In so small a cell its exchange with itself and the size correction then make its level too deep, so that isn't settled.", "A charge of +1 isn't counted, since its last carriers are probably the band's own, which only so small a cell holds near the defect.", "As the Fermi level rises through the gap, the defect's charge seems to go from +1 to 0, then −1. (+1/0) isn't settled, and came out 0.03 eV above the valence-band top and 2.53 eV below the conduction-band bottom. (0/−1) lies 0.85 eV above the valence-band top and 1.71 eV below the conduction-band bottom.", "Counting from the valence-band top, the study from r²SCAN's energies, in the same gap, has (0/−1) at 1.02 eV.", "At a charge of −1, it has 4 Zn at 1.92 Å, where O had 4 Zn at 2.00 Å. At a charge of 0, with one unpaired electron and 55% of the atoms' spin on one N, it has 4 Zn at 1.95 to 2.00 Å, where O had 4 Zn at 2.00 Å. At a charge of +1, with two unpaired electrons and 33% of the atoms' spin on one N, it has 4 Zn at 1.95 to 2.00 Å, where O had 4 Zn at 2.00 Å.", "At a charge of +1 a carrier has a wide orbital, which in so small a cell gains up to 0.13 eV too much by exchange with itself, so it may be bound that much less.", "HSE06 often makes so wide a gap too narrow, by a few tenths of an eV or, in the widest, by over 2 eV, so levels may lie further from one edge or both than is given, and one just inside the true gap may be missed."], "on_the_method": {"known_error": "Only two deep acceptors' levels were checked, which were 0.06 and 0.13 eV deeper than measured."}}, "run_times": {"this_property": ["Our DFT code, r²SCAN single point (8 atoms, 75 k-points): 6 s on 4 vCPUs (Intel Xeon).", "Our DFT code, HSE06 single point with band energies (8 atoms, 75 k-points, bands at 1 k-point): 17 s on 16 vCPUs (AMD EPYC).", "Our DFT code, r²SCAN single point with band energies (8 atoms, 147 k-points, bands at 4 k-points): 8 s on 4 vCPUs (AMD EPYC).", "Our DFT code, r²SCAN DFPT Γ-point phonons, permittivity and Born charges with their ground state (8 atoms, 128 k-points, 432-point k-mesh for the density and further k-points of its own for the field's response): 28 s on 16 vCPUs (AMD EPYC).", "pydefect, finite-size charge corrections, 14 runs: 2 to 4 s each on 4 vCPUs, summing to 36 s.", "Its runs, timed or not, include those on the perfect crystal, and the semilocal search for the defect's structures."]}}